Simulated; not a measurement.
{"material": "amorphous Sn₆₈Ga₁₄Al₉In₉ oxide", "nominal_atomic_percent": {"Al": 3.17, "Ga": 4.93, "In": 3.17, "O": 64.79, "Sn": 23.94}, "how_its_cells_were_made": "The learned potential PET-MAD-S 1.6 cooled 6 melts of about 100 atoms (starting temperature 3200 to 3800 K) at 70 to 85 K/ps, with its pressure corrected to DFT's, to 45% of their starting temperature, and then to 300 K in a few ps. VASP, in r²SCAN+rVV10 without spin, then relaxed each glass's atoms and volume at 0 K. Springs kept the hot anions from pairing. So fast a quench leaves more disorder than a real glass has, and the composition may really crystallise or unmix.", "cell": "Number 6 of 6. One cell's values scatter about the glass's.", "atoms_in_the_cell": {"Al": 3, "Ga": 6, "In": 3, "O": 66, "Sn": 24}, "structure": {"method": "A learned potential's quench, last relaxed in r²SCAN+rVV10 by our DFT code.", "cubic_cell_side_angstrom": 10.886, "positions_angstrom": {"Al": [[0.86, 10.14, 10.38], [2.6, 10.77, 5.53], [4.35, 5.01, 7.09]], "Ga": [[4.82, 9.14, 3.2], [4.4, 5.89, 3.89], [6.78, 0.82, 4.67], [1.6, 5.59, 5.45], [4.53, 2.81, 5.16], [10.54, 9.16, 8.19]], "In": [[4.98, 0.07, 0.06], [1.63, 4.52, 2.28], [10.03, 3.79, 6.25]], "O": [[8.69, 3.18, 10.38], [10.82, 2.51, 7.88], [3.63, 1.18, 4.81], [4.76, 7.58, 4.51], [4.3, 10.86, 2.09], [9.75, 0.02, 7.95], [0.49, 1.03, 10.23], [1.39, 0.24, 2.29], [6.13, 9.94, 4.35], [5.25, 5.48, 2.33], [7.5, 6.49, 6.36], [7.44, 9.36, 9.08], [4.49, 2.99, 3.28], [2.38, 3.62, 9.11], [9.63, 2.32, 2.21], [6.85, 10.4, 0.8], [3.03, 6.2, 6.44], [8.36, 3.79, 7.43], [2.58, 5.81, 0.84], [3.03, 9.64, 4.12], [7.92, 7.5, 10.71], [9.47, 7.6, 8.1], [3.24, 9.47, 6.68], [7.57, 5.76, 9.01], [1.17, 3.81, 5.84], [2.47, 0.88, 7.18], [2.61, 5.43, 3.89], [4.15, 9.23, 9.86], [9.66, 10.44, 3.94], [0.82, 3.77, 0.44], [9.8, 1.97, 5.11], [3.67, 8.15, 2.0], [6.29, 2.38, 5.47], [9.03, 0.57, 0.05], [5.91, 8.86, 7.28], [8.84, 7.72, 4.06], [10.59, 5.16, 2.92], [10.6, 6.5, 0.36], [9.19, 8.91, 1.76], [10.72, 5.95, 5.83], [0.74, 7.74, 3.14], [10.36, 9.01, 6.28], [5.94, 1.97, 0.36], [6.16, 4.63, 0.0], [10.24, 9.24, 10.09], [8.51, 4.39, 4.74], [7.57, 1.57, 8.7], [5.33, 7.17, 10.57], [7.78, 0.05, 6.09], [3.0, 0.65, 10.24], [3.6, 3.45, 6.63], [0.93, 0.33, 5.14], [5.06, 0.48, 8.54], [4.97, 6.55, 7.81], [2.36, 6.9, 9.33], [10.73, 5.16, 8.86], [1.39, 9.68, 8.75], [8.28, 5.86, 1.95], [7.17, 3.23, 2.27], [7.55, 0.63, 3.02], [5.78, 4.09, 7.77], [1.51, 2.62, 3.23], [3.34, 2.78, 1.14], [1.74, 9.05, 0.55], [5.19, 4.9, 5.34], [6.44, 8.22, 2.39]], "Sn": [[10.86, 1.26, 3.46], [8.88, 4.11, 2.82], [1.93, 9.14, 2.54], [9.89, 0.09, 5.92], [7.12, 3.7, 9.22], [7.76, 1.54, 1.24], [1.88, 2.73, 7.35], [6.55, 6.58, 1.16], [1.34, 5.4, 10.13], [9.98, 7.07, 2.29], [9.59, 1.66, 9.26], [8.42, 9.5, 10.86], [5.29, 3.57, 1.48], [3.32, 7.66, 0.02], [7.05, 4.51, 6.11], [3.25, 10.43, 8.49], [6.79, 10.78, 7.83], [1.98, 2.32, 10.61], [6.45, 7.5, 8.83], [9.37, 6.35, 9.66], [9.28, 7.29, 6.0], [7.91, 9.41, 3.28], [3.15, 1.44, 2.82], [4.35, 7.88, 6.41]]}}, "density": {"method": "The volume that VASP's r²SCAN+rVV10 gave after the learned potential's quench.", "known_error": "It was 4% from the measured density (root mean square) in 45 oxide glasses and dense films.", "g_per_cm3": 6.11}, "thermal_conductivity": {"method": "Calculated by the harmonic theory of Allen and Feldman, in r²SCAN+rVV10 without spin, by our plane-wave PAW DFT code. That relaxed the cell's atoms again at its volume, to 0.003 eV/Å, and found its force constants by perturbation theory, at 500 eV and Γ. They were interpolated to 4×4×4 wavevectors, with the long-ranged forces of the Born charges. A mode's diffusivity sums its couplings to the others by the heat flux, and we gave that sum's delta function a Gaussian's standard deviation of 1.1 meV, which is four spacings of the lower half of the modes. The modes have Bose–Einstein statistics, and the structure is frozen at every temperature. Anharmonicity, the long free paths of sound waves, any electrons' heat and a film's interfaces are left out.", "known_error": "It usually reads low, and it failed its check on films. For about 55 bulk oxide glasses at room temperature, it gave a median 0.8 of the measured value, and 0.65 to 1.1 for eight in ten. About a quarter of those were measured as diffusivities, which we multiplied by our own heat capacities. For 19 oxide and nitride films the median was 0.8 too, but that range was 0.5 to 1.6, and it predicted the changes between one laboratory's films no better than assuming none. In–Zn and In–Ga–Zn oxides read 0.45 to 0.75, and no oxide of Hf or Zr could be checked. Other temperatures are nearly unchecked, and the cold values can be much lower still, as Si₃N₄'s was at 100 K.", "at_300_k_w_per_m_k": 0.799, "along_x_y_and_z_at_300_k_w_per_m_k": [0.818, 0.814, 0.764], "by_temperature_w_per_m_k": {"100 K": 0.43, "150 K": 0.574, "200 K": 0.675, "250 K": 0.747, "300 K": 0.799, "400 K": 0.863, "500 K": 0.9, "600 K": 0.921}}, "dielectric_response": {"method": "Perturbation theory in r²SCAN+rVV10 by our DFT code, on a shifted 2×2×2 mesh, with the ions' part from the harmonic modes at Γ. One soft mode can dominate that part in a cell.", "known_error": "These weren't themselves checked against measurements. In 356 oxide cells both constants were a median 2% above those of a method in VASP, whose static constant erred by about 25% against measured oxides. That one was 1.6 to 1.8 times too high for five of nine films with much La or Zr, and only 0.4 to 0.6 of the four highest measured constants, those of Nb₂O₅, SrTa₂O₆, LaLuO₃ and a bismuth borate.", "electronic_dielectric_constant": 4.04, "static_dielectric_constant": 12.5, "mean_born_charges_e": {"Al": 3.03, "Ga": 3.1, "In": 3.34, "O": -2.04, "Sn": 4.03}}, "run_times": ["r²SCAN+rVV10 relaxation, perturbation theory with a field and Allen–Feldman sums in our DFT code (102 atoms): 705 s on 16 vCPUs (AMD EPYC)."]}